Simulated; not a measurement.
{"formula": "KNaAgSb", "space_group": "P2_1/m", "property": "orbital make-up of the electronic states", "method": {"name": "r²SCAN+rVV10, with Löwdin's projections of the states", "program": "our DFT code", "known_error": "In our tests on 61 crystals, our DFT code and VASP agreed within 0.05 eV on a centre and 1 point on a share nine times in ten, but another choice of orbitals often changes a share by 10 to 60% of itself, and typically moves a centre by 0.1 eV, or by 0.3 for an early metal's d and 0.7 for a metal's p."}, "notes": ["Our DFT code projects the states on free atoms' orbitals, made orthogonal by Löwdin's method, and our own script averages over energy, so counts and shares are approximate.", "A shell's centre is the mean energy of the middle 80% of its filled states, over all its element's atoms, and its marks are the means around their 10% and 90% points. Its count includes its share of the bonds, so a formally empty shell has one too.", "Energies are from the valence-band top, and states are counted down to −12 eV, or −17 for K 3p, Sb 5s and Sb 5p. A shell may have gaps between its marks, so its centre is a mean and needn't be a level. Weight in a distant band can pull a mark far out, and the centre too.", "The shares of the highest filled and the lowest empty state are means over any states that are degenerate with them. Those within 0.3 eV can differ, since a flatter band nearby can outweigh that state.", "These states are calculated without spin–orbit coupling, which would split Sb 5p.", "The remaining notes are on the crystal's structure and ground state.", "Without spin–orbit coupling, a narrow gap in r²SCAN+rVV10 of a compound of Sb, Te, Hg or Tl can be too wide as well as too narrow."], "caution": "Some of these results are doubtful; see the notes after them.", "structure": {"cell": {"a": 5.949, "b": 5.846, "c": 6.93, "beta": 102.46}, "sites": [["K", "2e", 0.4386, 0.25, 0.82], ["Na", "2e", 0.814, 0.25, 0.4987], ["Ag", "2a", 0, 0, 0], ["Sb", "2e", 0.2503, 0.25, 0.2969]], "relaxed_in": "r²SCAN+rVV10", "starting_structure": "a calculated one from the Open Quantum Materials Database"}, "values": {"filled_shells": {"K 3p": {"electrons_per_atom": 6.0, "centre_eV": -14.5, "lower_mark_eV": -14.6, "upper_mark_eV": -14.4}, "Ag 4d": {"electrons_per_atom": 9.9, "centre_eV": -4.1, "lower_mark_eV": -4.7, "upper_mark_eV": -3.4}, "Sb 5s": {"electrons_per_atom": 1.7, "centre_eV": -8.3, "lower_mark_eV": -8.8, "upper_mark_eV": -5.2}, "Sb 5p": {"electrons_per_atom": 4.5, "centre_eV": -1.07, "lower_mark_eV": -3.3, "upper_mark_eV": -0.2}}, "shares_within_0.3_eV_of_the_valence_band_top_percent": {"Sb 5p": 83, "Ag 4d": 7, "the rest": 10}, "shares_within_0.3_eV_of_the_conduction_band_bottom_percent": {"Sb 5p": 6, "Sb 5s": 1, "the rest": 93}, "shares_of_the_highest_filled_state_percent": {"Sb 5p": 60, "Ag 4d": 20, "the rest": 20}, "shares_of_the_lowest_empty_state_percent": {"Sb 5p": 1, "the rest": 99}}, "ground_state": {"method": "r²SCAN+rVV10", "program": "our DFT code", "energy_above_hull_meV_per_atom": 5, "magnetic_order": "none"}, "notes_on_the_results": {"notes": ["The highest energy at which K 3p holds most of the states is −14.37 eV, and the next band begins 5.35 eV above that.", "The rest of the states lies in shells that aren't named, such as most elements' outer s, or in no orbital, as between the atoms. At the conduction-band bottom it is so large that the named shells are a poor description. Most metals' empty p shells aren't projected on, so their neighbours' counts and shares take in part of that weight."]}, "run_times": {"this_property": ["Our DFT code, r²SCAN+rVV10 single point with density of states (8 atoms, 100 k-points, 800-point k-mesh for the density of states): 44 s on 16 vCPUs (Intel Xeon)."]}}